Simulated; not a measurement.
{"formula": "Sc2Pd9Bi", "space_group": "P4/mmm", "property": "orbital make-up of the electronic states", "method": {"name": "r²SCAN, with Löwdin's projections of the states", "program": "our DFT code", "known_error": "In our tests on 61 crystals, our DFT code and VASP agreed within 0.05 eV on a centre and 1 point on a share nine times in ten, but another choice of orbitals often changes a share by 10 to 60% of itself, and typically moves a centre by 0.1 eV, or by 0.3 for an early metal's d and 0.7 for a metal's p."}, "notes": ["Our DFT code projects the states on free atoms' orbitals, made orthogonal by Löwdin's method, and our own script averages over energy, so counts and shares are approximate.", "A shell's centre is the mean energy of the middle 80% of its filled states, over all its element's atoms, and its marks are the means around their 10% and 90% points. Its count includes its share of the bonds, so a formally empty shell has one too.", "Energies are from the Fermi level, and states are counted down to −12 eV, or −17 for Sc 3d, Bi 6s and Bi 6p. A shell may have gaps between its marks, so its centre is a mean and needn't be a level. Weight in a distant band can pull a mark far out, and the centre too.", "Densities of states are of both spins, and are converged to about 5%, except beside narrow peaks and in dips. Those at the Fermi level are averaged over about 0.1 eV, so beside a steep edge they take in its tail.", "The rest of the states lies in shells that aren't named, such as most elements' outer s, or in no orbital, as between the atoms. Most metals' empty p shells aren't projected on, so their neighbours' counts and shares take in part of that weight.", "The d shell of Sc is wide enough to take in part of the neighbours' states, so its weight in the filled states and at the Fermi level can be too high.", "These states are calculated without spin–orbit coupling, which would split Bi 6p."], "structure": {"cell": {"a": 4.012, "c": 12.062}, "sites": [["Sc", "2g", 0, 0, 0.34], ["Pd", "1c", 0.5, 0.5, 0], ["Pd", "2e", 0, 0.5, 0.5], ["Pd", "2h", 0.5, 0.5, 0.3347], ["Pd", "4i", 0, 0.5, 0.1739], ["Bi", "1a", 0, 0, 0]], "relaxed_in": "r²SCAN", "starting_structure": "a calculated one from the Alexandria database"}, "values": {"filled_shells": {"Sc 3d": {"electrons_per_atom": 1.7, "centre_eV": -2.68, "lower_mark_eV": -4.6, "upper_mark_eV": -0.6}, "Pd 4d": {"electrons_per_atom": 9.3, "centre_eV": -2.8, "lower_mark_eV": -4.5, "upper_mark_eV": -1.1}, "Bi 6s": {"electrons_per_atom": 1.7, "centre_eV": -11.34, "lower_mark_eV": -12.7, "upper_mark_eV": -2.3}, "Bi 6p": {"electrons_per_atom": 2.9, "centre_eV": -4.7, "lower_mark_eV": -6.2, "upper_mark_eV": -1.3}}, "states_at_the_fermi_level_per_eV_per_atom": 0.19, "mean_states_per_eV_per_atom_in_ranges_from_the_fermi_level": {"−1.5 to 0 eV": 0.91, "−0.3 to 0 eV": 0.4, "0 to 0.3 eV": 0.23, "0 to 1.5 eV": 0.3}, "shares_at_the_fermi_level_percent": {"Pd 4d": 41, "Sc 3d": 17, "Bi 6p": 10, "Bi 6s": 1, "the rest": 32}, "states_at_the_fermi_level_per_eV_per_atom_of_its_element": {"Sc 3d": 0.19, "Pd 4d": 0.1, "Bi 6s": 0.013, "Bi 6p": 0.22}}, "ground_state": {"method": "r²SCAN", "program": "our DFT code", "energy_above_hull_meV_per_atom": 0, "magnetic_order": "none"}, "notes_on_the_results": {"notes": ["Within 1.5 eV of the Fermi level the density of states, per eV and atom and averaged over about 0.1 eV, is highest (1.72) at the lower end of that range. Within 1.5 eV of the Fermi level it is lowest (0.19) at the Fermi level."]}, "run_times": {"this_property": ["Our DFT code, r²SCAN single point with density of states (12 atoms, 243 k-points, 1,536-point k-mesh for the density of states): 21 s on 16 vCPUs (AMD EPYC)."]}}